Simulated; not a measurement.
{"formula": "Ta2Ru3Al", "space_group": "P4/mmm", "property": "relaxed structure and formation energy", "method": {"name": "r²SCAN", "program": "dft", "known_error": "On alloys and other crystals with few anions or none in our tests, it missed measured formation enthalpies by 0.05 eV per atom and volumes by 1.5% on average. Its competing phases and elements may have used any of our builds. Put on one zero, their energies agreed within 0.13 meV per atom in nine of ten, but about one magnetic run in fifty ended in another state."}, "notes": ["A learned potential took the relaxation's first steps, and DFT finished it. No distortion of lower symmetry was looked for, except any that an order of spins or orbitals brings, so the crystal may be unstable against one.", "The values with spin–orbit coupling rest on a further run, with no atom moved and the spins started along c. All the others leave it out.", "The hull is built from a list of measured and predicted phases of these elements, in the same method. Most of those were relaxed by a learned potential and then loosely by DFT, which in a few left the potential's cell as it was.", "In our tests the cohesive energies of 22 transition metals missed by 0.4 eV per atom on average, and a compound carries its elements' errors in proportion.", "The states at the Fermi level are averaged over about 0.1 eV.", "A label such as Ru1 counts that element's sites, in the structure's order.", "The formation energy is relative to bcc Ta, hcp Ru and fcc Al.", "Our list of phases has no other structure of this formula, so none was compared.", "The magnetic orders were compared without spin–orbit coupling, which is strong on Ru, and can change which is lowest."], "caution": "Some of these results are doubtful; see the notes after them.", "structure": {"cell": {"a": 3.118, "c": 9.223}, "sites": [["Ta", "2g", 0, 0, 0.1735], ["Ru", "1c", 0.5, 0.5, 0], ["Ru", "2h", 0.5, 0.5, 0.3387], ["Al", "1b", 0, 0, 0.5]], "relaxed_in": "r²SCAN", "before_relaxation": {"source": "a calculated one from the Alexandria database", "space_group": "P4/mmm", "cell": {"a": 3.136, "c": 9.279}, "sites": [["Ta", "2g", 0, 0, 0.1725], ["Ru", "1c", 0.5, 0.5, 0], ["Ru", "2h", 0.5, 0.5, 0.34], ["Al", "1b", 0, 0, 0.5]]}}, "values": {"formation_energy_eV_per_atom": -0.607, "energy_above_hull_meV_per_atom": 91, "cohesive_energy_eV_per_atom": 7.01, "band_gap_eV": 0.0, "states_at_fermi_level_per_eV_per_atom": 0.59, "unenhanced_sommerfeld_coefficient_mJ_per_K2_per_mol_of_atoms": 1.38, "density_g_per_cm3": 12.82, "volume_Å3_per_atom": 14.94, "magnetic_order": "ferromagnetic", "kind_of_order_is_decided_in_this_method": false, "net_moment_μB_per_formula_unit": 0.35, "formation_energy_with_spin_orbit_eV_per_atom": -0.613, "band_gap_with_spin_orbit_eV": 0.0, "states_at_fermi_level_with_spin_orbit_per_eV_per_atom": 0.57, "dimensions_of_bonding": 3, "is_polar": false, "nearest_neighbours_Å": {"Ru–Al": 2.66, "Ta–Ru": 2.68}, "neighbours": {"Ta": "8 Ru (4 at 2.68 and 4 at 2.72 Å), 1 Al at 3.01 Å and 5 Ta (4 at 3.12 and 1 at 3.20 Å)", "Ru1": "8 Ta at 2.72 Å and 6 Ru at 3.12 Å", "Ru2": "4 Al at 2.66 Å, 4 Ta at 2.68 Å and 6 Ru (1 at 2.97 and 5 at 3.12 Å)", "Al": "8 Ru at 2.66 Å, 2 Ta at 3.01 Å and 4 Al at 3.12 Å"}, "lowest_mixture_of_other_formulas": [{"formula": "Ru2TaAl", "space_group": "Fm-3m", "share_of_atoms": 0.667, "formation_energy_eV_per_atom": -0.833, "structure_is_from": "the Materials Project"}, {"formula": "TaRu", "space_group": "P2/m", "share_of_atoms": 0.333, "formation_energy_eV_per_atom": -0.429, "structure_is_from": "our own calculations"}], "energy_above_that_mixture_meV_per_atom": 91}, "notes_on_the_results": {"notes": ["The magnetic order is undecided, since the lowest states are too close to rank with confidence. DFT often gives a metal weak moments that the real one lacks, so this one's may not be real."]}, "run_times": {"relaxation_and_ground_state": ["The learned potential PET-MAD, first guess at the structure, which DFT may not use (6 atoms): 9 s on 4 vCPUs (AMD EPYC).", "r²SCAN single point, 11 runs: from 8 s (6 atoms, 100 k-points, spin-polarised) to 36 s (12 atoms, 192 k-points, spin-polarised, light settings) on 4 vCPUs (Intel Xeon), summing to 3.6 min.", "r²SCAN single point (12 atoms, 484 k-points, spin-polarised): 21 s on 16 vCPUs (Intel Xeon).", "r²SCAN relaxation (6 atoms, 392 k-points, spin-polarised, 7 steps): 32 s on 4 vCPUs (Intel Xeon).", "r²SCAN single point (12 atoms, 200 k-points, spin-polarised, light settings): 47 s on 4 vCPUs (Intel Xeon).", "r²SCAN single point (24 atoms, 121 k-points, spin-polarised, light settings): 54 s on 16 vCPUs (Intel Xeon).", "r²SCAN single point with band energies (6 atoms, 968 k-points, bands at 234 k-points, spin-polarised): 19 s on 16 vCPUs (Intel Xeon).", "r²SCAN single point with density of states (6 atoms, 200 k-points, 1,600-point k-mesh for the density of states, spin-polarised): 24 s on 4 vCPUs (Intel Xeon).", "r²SCAN+SOC single point with density of states (6 atoms, 200 k-points, 1,600-point k-mesh for the density of states): 32 s on 16 vCPUs (Intel Xeon).", "Together these used 55 vCPU-minutes."]}}